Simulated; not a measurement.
{"material": "amorphous Si₆₆La₂₉P₅ oxide", "family": "silicate glasses and oxynitrides", "design": {"base": "Si", "second": "P", "second_percent": 5, "third": "La", "third_percent": 29, "fourth": null, "fourth_percent": 0, "nitrogen": 0}, "nominal_atomic_percent": {"La": 10.07, "O": 65.28, "P": 1.74, "Si": 22.92}, "method": "One cell of this glass, which learned potentials quenched from the melt and DFT then relaxed. One cell's values scatter about the glass's. Springs kept the hot anions from pairing. So fast a quench leaves more disorder than a real glass has, and the composition may really crystallise or unmix. VASP then calculated the cells in r²SCAN+rVV10 at one k-point, without spin. A cell counts as relaxed if no force is over 0.15 eV/Å. A learned potential proposes how the ions follow a strain or a field, and directions in which it slides are pinned. That can leave one cell's modulus a fifth too high. The moduli are Voigt's averages, an upper bound. Neighbours are counted within 1.32 times the cation's usual distance to its three nearest anions, and their means are over the cations. The mean bond length averages each kind of bond's median. The formation energy is from the elements' crystals and molecules, whose runs had their own cutoff and k-meshes, with no correction. The electrons' responses are plain r²SCAN's. The spectrum is of independent electrons on a finer mesh, with the empty bands raised by HSE06's shift. Tauc's line is fitted where α is 30,000 to 200,000 per cm, and no gap is given where it ends well below the cells' lowest transitions. The index is at 633 nm, from ε∞ in a finite field, with that spectrum's dispersion.", "check_against_measurements": {"summary": "Against measurements on dense films and bulk glasses of oxides and oxynitrides, this method's mean error, and its root-mean-square error in a change, were: density 1% low and 5% (45 cases); Young's modulus 18% low and 21% (29 cases); index 1% high and 3% (34 cases); dielectric constant κ 3% low and 37% (76 cases); Tauc gap 13% low and 23% (31 cases, and 1 with no value). Over amorphous materials of all sorts, they were 1% high and 2% for 50 bond lengths, and 1% high and 13% for 53 coordination numbers. No formation energy or thermal conductivity was compared.", "properties": {"density": {"bar": "met", "least_change_taken_as_resolved": "12%"}, "Young's modulus": {"bar": "missed, with an error in a change of 21% (23% among films), against a bar of 11% and 64% for predicting no change", "least_change_taken_as_resolved": "26%"}, "refractive index": {"bar": "missed, with an error in a change of 4.1% among films, against a bar of 3.5% and 19% for predicting no change", "least_change_taken_as_resolved": "7%"}, "dielectric constant κ": {"bar": "missed, with an error in a change of 37% (45% among films), against a bar of 15% and 90% for predicting no change", "least_change_taken_as_resolved": "57%"}, "Tauc gap": {"bar": "missed, with an error in a change of 23%, against a bar of 9% and 39% for predicting no change", "least_change_taken_as_resolved": "26%"}, "mean bond length": {"bar": "missed, with an error in a change of 2.7% among films, against a bar of 2% and 22% for predicting no change", "least_change_taken_as_resolved": "4%"}, "mean coordination number": {"bar": "missed, with an error in a change of 13% (15% among films), against a bar of 10% and 69% for predicting no change", "least_change_taken_as_resolved": "17%"}}}, "atoms_in_the_cell": {"La": 10, "O": 66, "P": 2, "Si": 23}, "density_g_per_cm3": 3.662, "youngs_modulus_gpa": 59.01, "mean_coordination": 4.771, "mean_bond_length_angstrom": 1.98, "formation_energy_ev_per_atom": -3.182, "static_dielectric_constant": 8.882, "refractive_index": 1.67, "tauc_gap_ev": 6.659, "bulk_modulus_gpa": 49.624, "shear_modulus_gpa": 22.665, "electronic_dielectric_constant": 2.75, "hse06_gap_between_levels_at_gamma_ev": 5.946, "failures": [], "structure_from_the_learned_potential": {"cubic_cell_side_angstrom": 11.252, "positions_angstrom": {"La": [[1.208, 2.648, 11.011], [7.22, 7.039, 1.789], [11.134, 3.104, 5.015], [2.206, 4.957, 7.742], [10.421, 10.011, 5.511], [2.388, 10.846, 8.754], [0.263, 7.963, 10.457], [9.196, 2.429, 1.11], [4.921, 7.988, 7.44], [6.39, 10.659, 0.447]], "O": [[0.478, 7.769, 5.508], [2.841, 7.624, 6.785], [4.329, 5.674, 5.316], [8.917, 7.576, 9.489], [8.263, 9.213, 1.043], [6.06, 4.273, 6.772], [0.772, 7.063, 8.197], [1.585, 10.028, 10.789], [1.048, 9.583, 7.284], [7.455, 3.082, 2.833], [4.543, 10.238, 7.778], [0.003, 3.85, 1.65], [0.638, 4.467, 9.369], [3.635, 8.045, 9.61], [2.796, 10.942, 1.856], [0.187, 6.006, 3.268], [9.036, 8.161, 3.111], [5.871, 3.734, 9.29], [9.411, 0.832, 8.301], [7.506, 0.743, 1.99], [10.51, 3.119, 7.655], [1.027, 5.244, 5.623], [4.587, 3.161, 4.854], [3.546, 10.229, 4.186], [0.77, 1.257, 8.878], [6.576, 1.309, 4.529], [5.659, 9.572, 2.555], [0.918, 10.968, 3.53], [8.466, 5.364, 2.554], [10.046, 2.96, 10.3], [10.037, 9.868, 9.461], [5.146, 1.709, 2.438], [6.023, 10.115, 5.206], [2.278, 5.143, 1.902], [2.419, 6.999, 4.041], [4.426, 5.736, 8.177], [11.162, 0.992, 6.319], [3.238, 3.26, 9.613], [10.331, 1.66, 3.371], [9.801, 10.478, 2.762], [9.071, 3.973, 4.812], [9.165, 8.744, 7.062], [11.18, 0.892, 1.086], [4.537, 6.395, 2.679], [10.719, 8.779, 1.236], [4.064, 10.733, 10.82], [4.851, 8.052, 4.648], [8.381, 0.604, 10.79], [4.795, 1.331, 8.775], [0.372, 6.245, 0.543], [9.254, 5.093, 8.946], [4.008, 1.019, 6.325], [4.726, 4.164, 1.473], [7.714, 10.013, 9.018], [5.635, 8.148, 11.192], [5.209, 2.128, 11.173], [2.864, 2.315, 1.216], [2.288, 3.013, 6.213], [7.753, 5.881, 11.107], [6.907, 6.121, 8.547], [3.261, 8.517, 0.806], [6.591, 0.615, 6.999], [8.548, 11.05, 5.384], [3.963, 6.269, 0.119], [6.583, 4.959, 4.321], [2.713, 1.461, 4.08]], "P": [[4.178, 7.785, 11.001], [9.474, 9.118, 2.016]], "Si": [[2.54, 11.237, 3.415], [10.821, 1.487, 7.809], [6.675, 1.664, 2.983], [5.424, 4.454, 5.306], [5.062, 0.476, 7.434], [8.919, 8.929, 8.593], [3.979, 6.777, 4.175], [3.378, 2.194, 5.394], [3.788, 5.461, 1.548], [10.962, 0.412, 2.593], [7.035, 0.12, 5.511], [8.185, 6.104, 9.611], [4.405, 2.567, 1.288], [8.011, 4.385, 3.715], [0.608, 5.33, 1.82], [2.898, 10.136, 0.478], [4.714, 2.663, 9.705], [0.978, 6.468, 4.604], [5.048, 9.58, 4.012], [1.276, 8.006, 6.996], [10.381, 3.963, 9.094], [8.906, 11.136, 9.494], [5.811, 4.935, 8.232]]}}, "structure_relaxed_by_dft": {"cubic_cell_side_angstrom": 11.266, "positions_angstrom": {"La": [[1.203, 2.677, 11.055], [7.256, 7.055, 1.783], [11.133, 3.111, 5.035], [2.186, 4.937, 7.744], [10.476, 10.048, 5.507], [2.413, 10.916, 8.749], [0.269, 7.99, 10.472], [9.189, 2.454, 1.118], [4.886, 7.954, 7.426], [6.394, 10.678, 0.454]], "O": [[0.469, 7.78, 5.529], [2.818, 7.572, 6.781], [4.327, 5.679, 5.325], [8.898, 7.603, 9.478], [8.291, 9.237, 1.032], [6.044, 4.25, 6.792], [0.755, 7.084, 8.227], [1.602, 10.05, 10.772], [1.099, 9.599, 7.304], [7.451, 3.096, 2.842], [4.557, 10.226, 7.768], [11.253, 3.864, 1.661], [0.635, 4.498, 9.405], [3.671, 8.033, 9.614], [2.81, 10.929, 1.849], [0.176, 6.034, 3.27], [9.065, 8.19, 3.096], [5.873, 3.723, 9.325], [9.431, 0.857, 8.33], [7.511, 0.754, 2.0], [10.538, 3.142, 7.678], [1.019, 5.246, 5.618], [4.581, 3.159, 4.855], [3.557, 10.238, 4.192], [0.776, 1.289, 8.91], [6.599, 1.313, 4.544], [5.66, 9.566, 2.545], [0.923, 10.974, 3.509], [8.475, 5.371, 2.569], [10.037, 2.995, 10.321], [10.047, 9.903, 9.505], [5.145, 1.708, 2.462], [6.052, 10.118, 5.187], [2.259, 5.16, 1.87], [2.413, 7.012, 4.042], [4.404, 5.701, 8.189], [11.185, 1.0, 6.347], [3.233, 3.198, 9.63], [10.365, 1.668, 3.376], [9.811, 10.509, 2.748], [9.074, 3.971, 4.824], [9.268, 8.8, 7.083], [11.19, 0.911, 1.072], [4.533, 6.389, 2.687], [10.75, 8.821, 1.241], [4.08, 10.755, 10.821], [4.849, 8.057, 4.655], [8.37, 0.628, 10.809], [4.841, 1.303, 8.787], [0.317, 6.265, 0.542], [9.254, 5.117, 8.932], [4.031, 1.019, 6.344], [4.707, 4.153, 1.471], [7.734, 10.049, 9.01], [5.65, 8.154, 11.218], [5.208, 2.103, 11.204], [2.852, 2.284, 1.238], [2.287, 2.997, 6.226], [7.765, 5.897, 11.109], [6.89, 6.117, 8.554], [3.272, 8.524, 0.782], [6.624, 0.586, 7.003], [8.58, 11.052, 5.368], [3.982, 6.274, 0.122], [6.585, 4.964, 4.345], [2.719, 1.445, 4.091]], "P": [[4.199, 7.785, 11.008], [9.499, 9.149, 2.006]], "Si": [[2.552, 11.24, 3.406], [10.841, 1.506, 7.837], [6.68, 1.672, 2.998], [5.418, 4.451, 5.321], [5.094, 0.452, 7.437], [8.949, 8.967, 8.605], [3.973, 6.781, 4.182], [3.384, 2.182, 5.404], [3.785, 5.462, 1.546], [10.979, 0.419, 2.581], [7.065, 0.107, 5.508], [8.183, 6.127, 9.605], [4.396, 2.551, 1.302], [8.01, 4.394, 3.732], [0.583, 5.354, 1.819], [2.91, 10.143, 0.458], [4.727, 2.629, 9.725], [0.969, 6.486, 4.61], [5.058, 9.581, 4.012], [1.271, 8.011, 7.017], [10.39, 3.998, 9.114], [8.913, 11.172, 9.517], [5.8, 4.918, 8.255]]}}, "run_times": ["melt and quench on the learned potential PET-MAD-S 1.6 (with VASP's single points, to correct its pressure), 6 runs (101 to 103 atoms): 6,015 to 8,345 s each on 4 vCPUs (AMD EPYC).", "r²SCAN+rVV10 relaxation in VASP, 6 runs (101 to 103 atoms): 482 to 2,238 s each on 16 vCPUs (AMD EPYC, Intel Xeon).", "r²SCAN response to a field in VASP, 4 runs (101 to 103 atoms): 1,667 to 2,395 s each on 16 vCPUs (AMD EPYC).", "r²SCAN response to a field in VASP (again, by damped steps, as the Born charges had missed their sum rule), 3 runs (101 atoms): 2,542 to 3,536 s each on 16 vCPUs (AMD EPYC).", "r²SCAN+rVV10 force constants in VASP, 4 runs (101 to 103 atoms): 726 to 1,061 s each on 16 vCPUs (AMD EPYC, Intel Xeon).", "r²SCAN+rVV10 elastic constants in VASP, with no result, 2 runs: 1,234 to 1,303 s each on 16 vCPUs (AMD EPYC, Intel Xeon).", "HSE06 levels in VASP, 4 runs (101 to 103 atoms): 202 to 651 s each on 16 vCPUs (AMD EPYC, Intel Xeon).", "r²SCAN optical spectrum in VASP, 4 runs (101 to 103 atoms): 839 to 1,966 s each on 16 vCPUs (AMD EPYC).", "r²SCAN+rVV10 elastic constants in VASP, 4 runs (101 to 103 atoms): 1,314 to 1,763 s each on 16 vCPUs (AMD EPYC, Intel Xeon)."]}